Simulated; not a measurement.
{"formula": "YVNi2Sn2", "space_group": "Pmn2_1", "property": "orbital make-up of the electronic states", "method": {"name": "r²SCAN, with Löwdin's projections of the states", "program": "our DFT code", "known_error": "In our tests on 61 crystals, our DFT code and VASP agreed within 0.05 eV on a centre and 1 point on a share nine times in ten, but another choice of orbitals often changes a share by 10 to 60% of itself, and typically moves a centre by 0.1 eV, or by 0.3 for an early metal's d and 0.7 for a metal's p."}, "notes": ["Our DFT code projects the states on free atoms' orbitals, made orthogonal by Löwdin's method, and our own script averages over energy, so counts and shares are approximate.", "A shell's centre is the mean energy of the middle 80% of its filled states, over all its element's atoms, and its marks are the means around their 10% and 90% points. Its count includes its share of the bonds, so a formally empty shell has one too.", "Energies are from the valence-band top, and states are counted down to −12 eV, or −17 for Y 4d, V 3d, Sn 5s and Sn 5p. A shell may have gaps between its marks, so its centre is a mean and needn't be a level. Weight in a distant band can pull a mark far out, and the centre too.", "The shares of the highest filled and the lowest empty state are means over any states that are degenerate with them. Those within 0.3 eV can differ, since a flatter band nearby can outweigh that state.", "The rest of the states lies in shells that aren't named, such as most elements' outer s, or in no orbital, as between the atoms. Most metals' empty p shells aren't projected on, so their neighbours' counts and shares take in part of that weight.", "The d shell of Y is wide enough to take in part of the neighbours' states, so its weight in the filled states can be too high.", "These states are calculated without spin–orbit coupling, which would split Sn 5p.", "The remaining notes are on the crystal's structure and ground state.", "In an intermetallic compound, boride, carbide or silicide of a transition metal, the gap in r²SCAN can be too wide as well as too narrow."], "values": {"filled_shells": {"Y 4d": {"electrons_per_atom": 2.3, "centre_eV": -2.07, "lower_mark_eV": -6.2, "upper_mark_eV": -0.3}, "V 3d": {"electrons_per_atom": 3.9, "centre_eV": -1.51, "lower_mark_eV": -3.5, "upper_mark_eV": -0.3}, "Ni 3d": {"electrons_per_atom": 8.8, "centre_eV": -2.06, "lower_mark_eV": -3.0, "upper_mark_eV": -1.0}, "Sn 5s": {"electrons_per_atom": 1.4, "centre_eV": -7.61, "lower_mark_eV": -8.8, "upper_mark_eV": -4.4}, "Sn 5p": {"electrons_per_atom": 3.1, "centre_eV": -2.49, "lower_mark_eV": -4.4, "upper_mark_eV": -0.5}}, "shares_within_0.3_eV_of_the_valence_band_top_percent": {"V 3d": 37, "Y 4d": 22, "Sn 5p": 18, "Ni 3d": 17, "the rest": 6}, "shares_within_0.3_eV_of_the_conduction_band_bottom_percent": {"V 3d": 59, "Ni 3d": 25, "Sn 5p": 8, "Y 4d": 5, "the rest": 2}, "shares_of_the_highest_filled_state_percent": {"V 3d": 53, "Y 4d": 30, "Sn 5p": 6, "Ni 3d": 4, "the rest": 7}, "shares_of_the_lowest_empty_state_percent": {"V 3d": 46, "Ni 3d": 32, "Sn 5p": 10, "Y 4d": 10, "the rest": 1}}, "structure": {"cell": {"a": 4.274, "b": 8.606, "c": 6.141}, "sites": [["Y", "2a", 0, 0.1194, 0], ["V", "2a", 0, 0.6213, 0.0151], ["Ni", "2a", 0, 0.3935, 0.268], ["Ni", "2a", 0, 0.839, 0.231], ["Sn", "2a", 0, 0.1457, 0.4966], ["Sn", "2a", 0, 0.6144, 0.5271]], "relaxed_in": "r²SCAN", "starting_structure": "a calculated one from the Open Quantum Materials Database"}, "ground_state": {"method": "r²SCAN", "program": "our DFT code", "energy_above_hull_meV_per_atom": 43, "magnetic_order": "none"}, "run_times": {"this_property": ["Our DFT code, r²SCAN single point with density of states (12 atoms, 140 k-points, 819-point k-mesh for the density of states): 81 s on 16 vCPUs (Intel Xeon)."]}}